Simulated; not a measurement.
{"formula": "CaPt3In6", "space_group": "P2_1/m", "property": "orbital make-up of the electronic states", "method": {"name": "r²SCAN, with Löwdin's projections of the states", "program": "our DFT code", "known_error": "In our tests on 61 crystals, our DFT code and VASP agreed within 0.05 eV on a centre and 1 point on a share nine times in ten, but another choice of orbitals often changes a share by 10 to 60% of itself, and typically moves a centre by 0.1 eV, or by 0.3 for an early metal's d and 0.7 for a metal's p."}, "notes": ["Our DFT code projects the states on free atoms' orbitals, made orthogonal by Löwdin's method, and our own script averages over energy, so counts and shares are approximate.", "A shell's centre is the mean energy of the middle 80% of its filled states, over all its element's atoms, and its marks are the means around their 10% and 90% points. Its count includes its share of the bonds, so a formally empty shell has one too.", "Energies are from the Fermi level, and states are counted down to −12 eV, or −17 for In 5s and In 5p. A shell may have gaps between its marks, so its centre is a mean and needn't be a level. Weight in a distant band can pull a mark far out, and the centre too.", "Densities of states are of both spins, and are converged to about 5%, except beside narrow peaks and in dips. Those at the Fermi level are averaged over about 0.1 eV, so beside a steep edge they take in its tail.", "The rest of the states lies in shells that aren't named, such as most elements' outer s, or in no orbital, as between the atoms. Most metals' empty p shells aren't projected on, so their neighbours' counts and shares take in part of that weight.", "The empty d shell of Ca is projected on for the shares, and not for the counts.", "The d shell of Ca is wide enough to take in part of the neighbours' states, so its weight at the Fermi level can be too high.", "These states are calculated without spin–orbit coupling, which would split In 5p and Pt 5d."], "values": {"filled_shells": {"Pt 5d": {"electrons_per_atom": 9.1, "centre_eV": -3.45, "lower_mark_eV": -4.8, "upper_mark_eV": -2.2}, "In 5s": {"electrons_per_atom": 1.2, "centre_eV": -5.75, "lower_mark_eV": -8.7, "upper_mark_eV": -1.4}, "In 5p": {"electrons_per_atom": 2.0, "centre_eV": -3.49, "lower_mark_eV": -7.5, "upper_mark_eV": -0.6}}, "states_at_the_fermi_level_per_eV_per_atom": 0.37, "mean_states_per_eV_per_atom_in_ranges_from_the_fermi_level": {"−1.5 to 0 eV": 0.39, "−0.3 to 0 eV": 0.37, "0 to 0.3 eV": 0.39, "0 to 1.5 eV": 0.38}, "shares_at_the_fermi_level_percent": {"In 5p": 56, "Pt 5d": 16, "In 5s": 12, "Ca 3d": 8, "the rest": 8}, "states_at_the_fermi_level_per_eV_per_atom_of_its_element": {"Ca 3d": 0.31, "Pt 5d": 0.2, "In 5s": 0.075, "In 5p": 0.34}}, "structure": {"cell": {"a": 9.433, "b": 4.45, "c": 10.477, "beta": 93.36}, "sites": [["Ca", "2e", 0.0976, 0.25, 0.2513], ["Pt", "2e", 0.1175, 0.25, 0.667], ["Pt", "2e", 0.4903, 0.25, 0.329], ["Pt", "2e", 0.7796, 0.25, 0.9595], ["In", "2e", 0.0826, 0.25, 0.9259], ["In", "2e", 0.3709, 0.25, 0.558], ["In", "2e", 0.4058, 0.25, 0.0712], ["In", "2e", 0.6641, 0.25, 0.7114], ["In", "2e", 0.7373, 0.25, 0.2168], ["In", "2e", 0.878, 0.25, 0.5006]], "relaxed_in": "r²SCAN", "starting_structure": "a calculated one from the Alexandria database"}, "ground_state": {"method": "r²SCAN", "program": "our DFT code", "energy_above_hull_meV_per_atom": 78, "magnetic_order": "none"}, "notes_on_the_results": {"notes": ["Within 1.5 eV of the Fermi level the density of states, per eV and atom and averaged over about 0.1 eV, is highest (0.43) at −1.30 eV. Within 1.5 eV of the Fermi level it is lowest (0.32) at the upper end of that range."]}, "run_times": {"this_property": ["Our DFT code, r²SCAN single point with density of states, 2 runs (20 atoms, 128 k-points, 735-point k-mesh for the density of states): 2.7 to 2.8 min each on 16 vCPUs (Intel Xeon).", "Of these, the runs added for the analysis of the shells (methods run: r²SCAN) used 45 vCPU-minutes.", "Of these, the runs added for the analysis of the Fermi level (methods run: r²SCAN) used 43 vCPU-minutes.", "A calculation may also rest on runs that weren't added for it."]}}